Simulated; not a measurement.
{"formula": "Ca3Pd2", "space_group": "R-3", "property": "orbital make-up of the electronic states", "method": {"name": "r²SCAN, with Löwdin's projections of the states", "program": "our DFT code", "known_error": "In our tests on 61 crystals, our DFT code and VASP agreed within 0.05 eV on a centre and 1 point on a share nine times in ten, but another choice of orbitals often changes a share by 10 to 60% of itself, and typically moves a centre by 0.1 eV, or by 0.3 for an early metal's d and 0.7 for a metal's p."}, "notes": ["Our DFT code projects the states on free atoms' orbitals, made orthogonal by Löwdin's method, and our own script averages over energy, so counts and shares are approximate.", "A shell's centre is the mean energy of the middle 80% of its filled states, over all its element's atoms, and its marks are the means around their 10% and 90% points. Its count includes its share of the bonds, so a formally empty shell has one too.", "Energies are from the Fermi level, and states are counted down to −12 eV. A shell may have gaps between its marks, so its centre is a mean and needn't be a level. Weight in a distant band can pull a mark far out, and the centre too.", "Densities of states are of both spins, and are converged to about 5%, except beside narrow peaks and in dips. Those at the Fermi level are averaged over about 0.1 eV, so beside a steep edge they take in its tail.", "The empty d shell of Ca is projected on for the shares, and not for the counts.", "The d shell of Ca is wide enough to take in part of the neighbours' states, so its weight at the Fermi level can be too high."], "caution": "Some of these results are doubtful; see the notes after them.", "values": {"filled_shells": {"Pd 4d": {"electrons_per_atom": 9.7, "centre_eV": -2.85, "lower_mark_eV": -3.4, "upper_mark_eV": -2.2}}, "states_at_the_fermi_level_per_eV_per_atom": 0.37, "mean_states_per_eV_per_atom_in_ranges_from_the_fermi_level": {"−1.5 to 0 eV": 0.39, "−0.3 to 0 eV": 0.4, "0 to 0.3 eV": 0.36, "0 to 1.5 eV": 0.65}, "shares_at_the_fermi_level_percent": {"Ca 3d": 48, "Pd 4d": 8, "the rest": 44}, "states_at_the_fermi_level_per_eV_per_atom_of_its_element": {"Ca 3d": 0.3, "Pd 4d": 0.074}}, "structure": {"cell": {"a": 8.924, "c": 16.886}, "sites": [["Ca", "3a", 0, 0, 0], ["Ca", "6c", 0, 0, 0.2036], ["Ca", "18f", 0.0119, 0.2616, 0.5933], ["Pd", "18f", 0.0213, 0.6093, 0.5657]], "relaxed_in": "r²SCAN", "starting_structure": "a calculated one from the Materials Project"}, "ground_state": {"method": "r²SCAN", "program": "our DFT code", "energy_above_hull_meV_per_atom": 0, "magnetic_order": "none"}, "notes_on_the_results": {"notes": ["Within 1.5 eV of the Fermi level the density of states, per eV and atom and averaged over about 0.1 eV, is highest (1.08) at the upper end of that range. Within 1.5 eV of the Fermi level it is lowest (0.27) at −1.00 eV.", "The rest of the states lies in shells that aren't named, such as most elements' outer s, or in no orbital, as between the atoms. At the Fermi level it is so large that the named shells are a poor description. Most metals' empty p shells aren't projected on, so their neighbours' counts and shares take in part of that weight."]}, "run_times": {"this_property": ["Our DFT code, r²SCAN single point with density of states, 2 runs (15 atoms, 5×5×5 k-mesh, 10×10×10 k-mesh for the density of states): 44 to 48 s each on 16 vCPUs (AMD EPYC).", "Of these, the runs added for the analysis of the shells (methods run: r²SCAN) used 13 vCPU-minutes.", "Of these, the runs added for the analysis of the Fermi level (methods run: r²SCAN) used 12 vCPU-minutes.", "A calculation may also rest on runs that weren't added for it."]}}